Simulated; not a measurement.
{"formula": "FePtSb4", "space_group": "P2/m", "property": "Mössbauer parameters", "of": {"nucleus": "121Sb"}, "method": {"name": "r²SCAN", "program": "dft", "known_error": "In our tests its isomer shifts missed 16 measured ones by 0.5 mm/s on average, and its quadrupole couplings missed 83 measured ones of various elements, three of them Sb's, by 10% in the median."}, "notes": ["The parameters are for atoms at rest. Velocities are for the γ ray of 37.13 keV. The coupling is eQVzz, for the ground level's tabulated quadrupole moment Q of −543 mb (Stone, IAEA, INDC(NDS)-0833, 2021). A site's number counts its element's sites in the structure's order.", "The hyperfine field rests on the calculated magnetic order, leaves out its orbital and dipolar parts, and isn't given as a value. At Sb in Pd₂MnSb it was 15% too large (Phys. Rev. C 13, OSTI 7362589).", "The isomer shift is against InSb, from the density at the nucleus by a straight line that is fitted to the measured shifts of 16 sites. In our tests that line put InSb itself at +0.47 mm/s, and not at zero. How well it ranks similar crystals hasn't been tested.", "Spin–orbit coupling is left out, which can move the gradients at and beside Pt and Sb. In our tests it moved some heavy elements' by next to nothing, and Bi's in Bi₂Se₃ by over half.", "The gradients are those of the magnetic state, whose order, uneven filling of the orbitals or slight distortion can give a site a gradient or an asymmetry that the structure's symmetry forbids.", "The remaining notes are on the crystal's structure and ground state.", "r²SCAN puts the magnetic metals Cr, Fe and Co too low in energy beside many of their compounds, so one that has been made can seem unstable, most of all where that element is among its competing phases.", "r²SCAN can give a metal moments that are too large, or that the real one lacks, and can choose the wrong order."], "values": {"sites": {"Sb1": {"isomer_shift_mm_per_s": -0.38, "quadrupole_coupling_mm_per_s": 8.08, "Vzz_1e21_V_per_m2": -18.4, "asymmetry": 0.31, "Vzz_axis": "towards a neighbouring Fe", "contact_hyperfine_field_T": null}, "Sb2": {"isomer_shift_mm_per_s": -0.25, "quadrupole_coupling_mm_per_s": -4.97, "Vzz_1e21_V_per_m2": 11.3, "asymmetry": 0.45, "Vzz_axis": "towards a neighbouring Sb", "contact_hyperfine_field_T": null}}, "mean_isomer_shift_mm_per_s": -0.31}, "structure": {"cell": {"a": 5.486, "b": 3.742, "c": 6.527, "beta": 89.51}, "sites": [["Fe", "1a", 0, 0, 0], ["Pt", "1h", 0.5, 0.5, 0.5], ["Sb", "2m", 0.1927, 0, 0.6466], ["Sb", "2n", 0.2889, 0.5, 0.1314]], "relaxed_in": "r²SCAN", "starting_structure": "a calculated one, made by putting other elements into a structure from the Materials Project or the Crystallography Open Database and relaxing it with the learned potential PET-OMat"}, "ground_state": {"method": "r²SCAN", "program": "dft", "energy_above_hull_meV_per_atom": 52, "magnetic_order": "antiferromagnetic"}, "notes_on_the_results": {"notes": ["At Sb1 the calculation gives a contact hyperfine field of size 0.4 T.", "At Sb2 the calculation gives a contact hyperfine field of size 7.5 T.", "By Löwdin's projections, Sb1's valence shell holds 1.71 s and 3.31 p electrons, of which the p orbital along the axis of Vzz holds 1.20 electrons, and the two across it 1.05 each on average; Sb2's valence shell holds 1.71 s and 3.38 p electrons, of which the p orbital along the axis of Vzz holds 1.03 electrons, and the two across it 1.17 each on average. These counts move charge from anions to cations, so they compare only between sites with like neighbours, and to about 0.03 electron. In our tests an imbalance of under 0.2 electron followed the gradient poorly. In a few test crystals an s electron was worth about −19 mm/s of shift, and a p electron +1."]}, "run_times": {"this_property": ["r²SCAN single point with electric field gradients, 2 runs (12 atoms, spin-polarised): 68 s (336 k-points) and 87 s (720 k-points) on 16 vCPUs (Intel Xeon).", "r²SCAN single point (12 atoms, 336 k-points, spin-polarised): 85 s on 16 vCPUs (Intel Xeon).", "Together these used 64 vCPU-minutes."]}}